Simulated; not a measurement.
{"material": "amorphous Ni₅₉Ti₂₅Nb₉Zr₇", "nominal_atomic_percent": {"Nb": 9.0, "Ni": 59.0, "Ti": 25.0, "Zr": 7.0}, "how_its_cells_were_made": "The learned potential PET-MAD-S 1.6 cooled 6 melts of about 100 atoms (starting temperature 1800 to 2200 K) at 14 to 17 K/ps, with its pressure corrected to DFT's, to 45% of their starting temperature, and then to 300 K in a few ps. VASP, in r²SCAN at one k-point, without spin, then relaxed each glass's atoms and volume at 0 K. So fast a quench leaves more disorder than a real glass has, and the composition may really crystallise or unmix.", "cell": "Number 1 of 6. One cell's values scatter about the glass's.", "atoms_in_the_cell": {"Nb": 8, "Ni": 58, "Ti": 25, "Zr": 7}, "structure": {"method": "A learned potential's quench, relaxed in r²SCAN by VASP.", "cubic_cell_side_angstrom": 10.972, "positions_angstrom": {"Nb": [[6.78, 9.03, 9.45], [10.01, 7.56, 1.17], [1.02, 10.52, 4.63], [8.17, 4.99, 2.2], [4.39, 10.92, 9.25], [10.63, 6.53, 9.6], [7.07, 1.02, 8.32], [7.26, 9.4, 4.6]], "Ni": [[2.01, 1.45, 9.31], [5.39, 4.78, 6.46], [1.52, 7.81, 5.56], [0.61, 3.69, 5.77], [2.96, 0.42, 7.16], [7.85, 5.2, 6.7], [7.91, 2.64, 2.59], [9.73, 0.49, 6.66], [5.1, 8.43, 2.63], [9.71, 9.49, 5.38], [6.2, 0.25, 0.02], [10.59, 5.54, 2.54], [2.22, 9.88, 9.03], [3.75, 1.23, 0.32], [3.71, 6.58, 5.53], [5.58, 10.14, 7.07], [9.38, 9.82, 2.97], [8.3, 7.52, 5.69], [1.55, 7.12, 1.64], [8.52, 10.96, 10.06], [4.28, 8.43, 8.77], [0.08, 0.62, 2.28], [8.87, 4.55, 8.91], [5.1, 8.39, 0.16], [4.9, 8.72, 4.96], [1.68, 7.73, 8.16], [1.6, 5.71, 6.66], [2.33, 3.39, 7.6], [2.59, 1.86, 5.24], [3.4, 5.24, 3.26], [0.69, 9.77, 6.99], [4.9, 10.75, 2.0], [9.59, 3.55, 4.12], [0.99, 9.43, 2.24], [10.19, 10.01, 0.65], [8.49, 6.99, 8.16], [5.28, 6.38, 9.69], [5.6, 2.33, 9.82], [5.73, 4.4, 2.59], [9.19, 8.58, 9.93], [3.18, 9.96, 3.53], [4.28, 2.84, 3.74], [10.4, 5.12, 7.29], [10.52, 1.42, 10.85], [0.35, 1.87, 4.38], [1.61, 5.29, 8.98], [6.55, 6.73, 1.53], [7.22, 0.79, 5.88], [8.4, 7.36, 3.21], [3.61, 3.57, 1.56], [9.83, 4.91, 0.27], [1.48, 0.01, 0.24], [1.76, 3.41, 3.22], [7.01, 0.38, 3.18], [1.62, 2.44, 0.61], [5.95, 4.5, 0.2], [0.87, 8.55, 10.61], [9.56, 1.75, 8.69]], "Ti": [[1.45, 4.93, 0.9], [1.19, 5.56, 4.27], [10.81, 10.49, 9.18], [8.39, 9.56, 7.43], [10.79, 7.95, 3.84], [9.15, 3.0, 6.67], [3.69, 5.99, 7.83], [5.66, 2.1, 1.63], [6.38, 4.38, 8.57], [9.38, 5.61, 4.96], [4.28, 6.19, 1.26], [0.83, 1.53, 7.07], [7.72, 6.27, 10.43], [10.51, 2.96, 1.95], [0.21, 3.39, 9.55], [4.56, 2.28, 7.3], [3.28, 4.16, 5.48], [8.68, 0.75, 1.41], [9.13, 0.99, 4.3], [3.11, 9.44, 0.92], [2.72, 7.1, 10.23], [2.61, 1.16, 2.55], [3.23, 9.11, 6.61], [2.9, 7.71, 3.51], [10.54, 7.56, 6.89]], "Zr": [[6.69, 3.13, 4.86], [7.37, 9.19, 1.37], [5.98, 6.33, 4.17], [3.53, 3.75, 10.0], [8.11, 2.96, 10.69], [4.8, 0.44, 4.77], [6.07, 7.48, 7.02]]}}, "density": {"method": "The volume that VASP's r²SCAN gave after the learned potential's quench.", "known_error": "Against 31 measured amorphous metals it was 3% high on average, and its root-mean-square error in a change was 9%.", "g_per_cm3": 7.52}, "resistivity": {"method": "Calculated by the Kubo–Greenwood formula, in r²SCAN without spin, by our plane-wave PAW DFT code, at 500 eV on a shifted 3×3×3 mesh. The formula's delta function is broadened to a half-width of 0.1 eV at 1/e of its height. The conductivity is averaged over the axes. The structure is VASP's relaxed one, with no thermal motion, so the temperature enters only by the Fermi function. Spin–orbit coupling, localisation beyond the cell, and a real sample's impurities, voids and surfaces are left out.", "known_error": "It narrowly missed our bar on 93 measured amorphous metals with under 40% of Mn, Fe and Co. It was about 10% low on average, and the root-mean-square error of the logarithm was 26% (32% among films), against 53% for one constant. By a split made afterwards, the 71 that are based on transition metals give 21% against 28%, with 83% of clearly different pairs in the right order, where our bar is 85%. All ten that measure over 300 µΩ cm came out at 0.4 to 0.7 of that. Only one of the 93 held nitrogen, and none was a boride or phosphide of an early transition metal.", "at_300_k_microohm_cm": 191.0, "at_other_broadenings_microohm_cm": {"0.05 eV": 181.0, "0.2 eV": 184.0, "0.4 eV": 172.0}, "notes_on_the_results": {"cautions": ["Among the checked alloys that were calculated at 100 to 200 µΩ cm, one constant did as well as this method (22%), so a small difference from another such alloy may not be real."]}}, "density_of_states": {"method": "Our sums over the same levels, in r²SCAN without spin, by our plane-wave PAW DFT code, each broadened by exp(−x²/s²) with s = 0.15 eV, and counting both spins.", "known_error": "It wasn't checked against measurements. A measured Sommerfeld coefficient is larger than the bare one, by the electrons' coupling to vibrations and spins.", "at_the_fermi_level_per_ev_and_atom": 0.83}, "run_times": ["r²SCAN ground state and Kubo–Greenwood sums in our DFT code (98 atoms): 285 s on 16 vCPUs (AMD EPYC)."]}